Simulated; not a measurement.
{"formula": "TmH2", "space_group": "Fm-3m", "property": "orbital make-up of the electronic states", "method": {"name": "r²SCAN, with Löwdin's projections of the states", "program": "our DFT code", "known_error": "In our tests on 61 crystals, our DFT code and VASP agreed within 0.05 eV on a centre and 1 point on a share nine times in ten, but another choice of orbitals often changes a share by 10 to 60% of itself, and typically moves a centre by 0.1 eV, or by 0.3 for an early metal's d and 0.7 for a metal's p."}, "notes": ["Our DFT code projects the states on free atoms' orbitals, made orthogonal by Löwdin's method, and our own script averages over energy, so counts and shares are approximate.", "A shell's centre is the mean energy of the middle 80% of its filled states, over all its element's atoms, and its marks are the means around their 10% and 90% points. Its count includes its share of the bonds, so a formally empty shell has one too.", "Energies are from the Fermi level, and states are counted down to −12 eV, or −17 for Tm 5d. A shell may have gaps between its marks, so its centre is a mean and needn't be a level. Weight in a distant band can pull a mark far out, and the centre too.", "Densities of states are of both spins, and are converged to about 5%, except beside narrow peaks and in dips. Those at the Fermi level are averaged over about 0.1 eV, so beside a steep edge they take in its tail.", "The rest of the states lies in shells that aren't named, such as most elements' outer s, or in no orbital, as between the atoms. Most metals' empty p shells aren't projected on, so their neighbours' counts and shares take in part of that weight.", "The d shell of Tm is wide enough to take in part of the neighbours' states, so its weight in the filled states and at the Fermi level can be too high.", "The remaining notes are on the crystal's structure and ground state.", "Tm is calculated as trivalent, with its 4f electrons held in the core, so their moment and levels are left out. Its PAW file is pslibrary's, regenerated with an added f projector that was set by agreement with VASP."], "values": {"filled_shells": {"Tm 5d": {"electrons_per_atom": 2.2, "centre_eV": -3.4, "lower_mark_eV": -6.2, "upper_mark_eV": -0.4}, "H 1s": {"electrons_per_atom": 1.1, "centre_eV": -5.38, "lower_mark_eV": -7.3, "upper_mark_eV": -4.2}}, "states_at_the_fermi_level_per_eV_per_atom": 0.19, "mean_states_per_eV_per_atom_in_ranges_from_the_fermi_level": {"−1.5 to 0 eV": 0.19, "−0.3 to 0 eV": 0.2, "0 to 0.3 eV": 0.19, "0 to 1.5 eV": 0.16}, "shares_at_the_fermi_level_percent": {"Tm 5d": 92, "H 1s": 2, "the rest": 6}, "states_at_the_fermi_level_per_eV_per_atom_of_its_element": {"Tm 5d": 0.53, "H 1s": 0.005}}, "structure": {"cell": {"a": 5.06}, "sites": [["Tm", "4a", 0, 0, 0], ["H", "8c", 0.25, 0.25, 0.25]], "relaxed_in": "r²SCAN", "starting_structure": "a measured one from the Crystallography Open Database"}, "ground_state": {"method": "r²SCAN", "program": "our DFT code", "energy_above_hull_meV_per_atom": 0, "magnetic_order_without_4f_moments": "none"}, "notes_on_the_results": {"notes": ["Within 1.5 eV of the Fermi level the density of states, per eV and atom and averaged over about 0.1 eV, is highest (0.22) at −0.90 eV. Within 1.5 eV of the Fermi level it is lowest (0.10) at the lower end of that range."]}, "run_times": {"this_property": ["Our DFT code, r²SCAN single point with density of states (3 atoms, 12×12×12 k-mesh, 22×22×22 k-mesh for the density of states): 4 s on 4 vCPUs (AMD EPYC)."]}}